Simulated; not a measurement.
{"series": "Rh(CH2CHCH2)(CO)* → Rh(CH2CHCH2)* + CO* on MnP-type RhSi(011)", "what_changes": "the layer that covers the face", "about": "These values are gathered from the members' own records, and the series may have further members that aren't given here. A pair of members is compared in the methods that have both. The methods disagree on it if two put it in opposite orders, each by more than any stated margin, and it's otherwise too close to tell if one is within that margin. Signs are counted likewise. A percentage is null where the mean size is within the margin. Agreement between methods doesn't show that they're right.", "quantities": [{"quantity": "the top above the reactants, in eV", "methods_and_checks": ["Plane-wave PAW DFT. rev-vdW-DF2 made the structures and vibrations, from starts that learned potentials proposed, and r²SCAN+rVV10, optB88-vdW and RPBE are single points on those structures. optB88-vdW is close kin to rev-vdW-DF2, so their agreement shows little. RPBE has no dispersion, so it binds large fragments too weakly, to the slab and to each other. A star marks what is adsorbed. Energies are electronic, with no zero-point energy unless they say so. PET-MAD ran with D3 dispersion. A covered cell keeps its whole layer, and no barrier to getting through that is counted. Against 15 barriers of small molecules on Ru, Rh, Ir and NiAl, derived from measurements (three are those of functionals that match molecular beams, one of them RPBE), the mean absolute error was 0.41 eV (46% of the mean size) in rev-vdW-DF2, 0.50 (55%) in r²SCAN+rVV10, 0.35 (39%) in optB88-vdW and 0.16 (18%) in RPBE. On average rev-vdW-DF2 put the 7 from the gas 0.56 eV (77%) too low, the 5 splittings on the surface 0.29 eV (31%) too low and the 3 recombinations 0.28 eV (22%) too high. In rev-vdW-DF2, 29 differences between them of over 0.2 eV (0.87 on average) were 58% off, and 86% had the right sign. So rev-vdW-DF2 missed our pass mark (0.2 eV and 25%, with differences under 50% off and 85% right in sign). RPBE met it. Trends between faces are barely tested. No measured case had a halogen, a precursor or a large ligand, or was on Mo or a silicide. That check is of clean faces. Among spectators only two values were checked, water's binding among O on Ru and CO's barrier to burning among O on Rh (with 0.44 of a layer, against the measured 0.5), and the mean absolute error was 0.18 eV (20% of the mean size) in rev-vdW-DF2, 0.33 (37%) in r²SCAN+rVV10, 0.18 (21%) in optB88-vdW and 0.27 (30%) in RPBE. These are too few for a pass."], "members": [{"member": "none", "note": "On the lowest proposed path DFT couldn't converge this step's saddle, so the barrier is only an estimate, which may be too high or too low.", "r²SCAN+rVV10": 1.59, "RPBE": 1.43}, {"member": "Cl*, 10 in the cell, or 6.3 a nm²", "note": "Its own record lists doubts.", "rev-vdW-DF2": 1.0, "r²SCAN+rVV10": 1.12, "optB88-vdW": 0.98, "RPBE": 0.98}, {"member": "Si*, 24 in the cell, or 15.2 a nm²", "note": "Its own record lists doubts.", "rev-vdW-DF2": 0.4, "r²SCAN+rVV10": 0.42, "optB88-vdW": 0.31, "RPBE": 0.37}]}]}